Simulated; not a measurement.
{"material": "amorphous Nb₀.₈Ti₀.₂O₂.₄ on 4H-SiC", "family": "amorphous insulators on GaN and silicon carbide", "design": {"channel": "4H-SiC", "host": "Nb", "guest": "Ti", "share": 0.2, "nitrogen": 0}, "what": "one cell of amorphous Nb₀.₈Ti₀.₂O₂.₄", "formula": "Nb24Ti6O72", "method": "Quenched from the melt with the learned potential PET-MAD, which also gave the vibrations, and relaxed with its cell in r²SCAN (our DFT code). The gap with vibrations is from one snapshot, so its difference from the gap at rest is noisy. A gap is at Γ. It passes over one filled level for every 20 anions, and up to as many empty ones that are spread over fewer than ten atoms. Our DFT code is version 0.2.0, and VASP is version 6.6.1, in our patched build r10. PET-MAD gives forces in two ways, as the gradient of its energy and by a quicker direct prediction, which needn't agree with it. This cell was quenched with the gradient, and the glasses in the method's own check against measurements with the direct forces. The optical permittivity is from r²SCAN in VASP.", "check_against_measurements": {"summary": "Barriers for holes were compared with 18 photoemission values from three groups, mostly of simple oxides on GaN. A change of insulator within one group's values was 0.63 eV off, against 1.03 eV for predicting no change, but among the metal oxides alone it was hardly better than predicting no change. Barriers for electrons failed the same check (1.6 eV off, no better than no change), and oxynitrides, the interface's own dipole and the other properties are unchecked.", "properties": {"barrier for holes": {"bar": "missed, with an error in a change of 0.63 eV, where 0.5 was allowed and predicting no change gives 1.03", "least_change_taken_as_resolved": "0.65 eV"}}, "failed": {"barrier for electrons": "an error in a change of 1.63 eV, against a bar of 0.50 and 1.60 for predicting no change"}}, "known_limit": "Against 12 measured cases on GaN and SiC, ten of this method's conduction edges were within about 0.8 eV, as often high as low. MgO's was about 3 eV too low, and that of an oxide of Al and Ti 1.5 eV too high. So a change in the barrier for electrons between insulators was no better than predicting none.", "caveats": ["By our own rule, a cell is partly crystallised if its cations' strongest Bragg peak is over half a perfect crystal's. Glassy ones have 0.15 to 0.4 of it, and some lie between.", "The hybrid's gaps of these glasses can miss those of real films by about 2 eV either way. Silica's is 9.9 eV against a measured 8.9 (Afanas'ev and Stesmans, 2000), and MgO's barriers on GaN are 2.3 eV for holes and 0.1 for electrons, against a measured 1.2 and 2.8 (Supardan and colleagues, 2019)."], "quench_ps": 14.4, "partly_crystallised": false, "density_g_cm3": 3.66, "optical_permittivity_zz": 4.141, "gap_ev": {"r2scan": 3.537, "hse06": 4.583, "dielectric_dependent_pbe0": 5.267, "dielectric_dependent_pbe0_with_vibrations": 4.787}, "cations": {"Nb": {"anions_around": 5.25, "median_bond_angstrom": 1.926}, "Ti": {"anions_around": 4.833, "median_bond_angstrom": 1.861}}, "largest_force_left_ev_angstrom": 0.049, "structure_from_learned_potential": {"lattice_angstrom": [[11.825, 0.0, 0.0], [0.0, 11.825, 0.0], [0.0, 0.0, 11.825]], "sites_fractional": [["O", 0.6904, 0.0235, 0.2948], ["Nb", 0.6359, 0.7716, 0.0168], ["Nb", 0.2819, 0.0387, 0.9914], ["O", 0.1262, 0.3269, 0.2488], ["Nb", 0.8432, 0.981, 0.3204], ["O", 0.9921, 0.7269, 0.5838], ["O", 0.4306, 0.7906, 0.5146], ["Nb", 0.763, 0.3879, 0.259], ["O", 0.0459, 0.7301, 0.119], ["O", 0.91, 0.1802, 0.9946], ["Nb", 0.297, 0.5489, 0.0196], ["O", 0.6529, 0.8944, 0.6909], ["O", 0.8862, 0.874, 0.7211], ["O", 0.8682, 0.9615, 0.9492], ["O", 0.5499, 0.9853, 0.5371], ["Nb", 0.552, 0.9847, 0.3659], ["O", 0.5143, 0.1411, 0.3854], ["O", 0.6186, 0.9233, 0.9317], ["Nb", 0.0487, 0.4097, 0.3711], ["O", 0.2345, 0.6427, 0.5259], ["O", 0.4413, 0.9247, 0.2743], ["Nb", 0.8959, 0.7034, 0.4628], ["O", 0.4106, 0.5, 0.1331], ["O", 0.4012, 0.3038, 0.512], ["O", 0.0392, 0.1257, 0.6286], ["O", 0.7468, 0.4985, 0.7031], ["O", 0.1679, 0.3213, 0.4711], ["O", 0.6483, 0.5121, 0.2721], ["O", 0.7502, 0.7662, 0.8901], ["O", 0.1263, 0.5644, 0.9768], ["Nb", 0.9714, 0.0407, 0.051], ["O", 0.189, 0.2235, 0.775], ["Ti", 0.7736, 0.527, 0.989], ["O", 0.6495, 0.1791, 0.9909], ["O", 0.1284, 0.5383, 0.2721], ["O", 0.7975, 0.244, 0.1833], ["O", 0.7908, 0.3754, 0.9045], ["Ti", 0.1287, 0.5719, 0.62], ["O", 0.2463, 0.7657, 0.3216], ["Nb", 0.3481, 0.6898, 0.43], ["O", 0.9158, 0.0836, 0.4069], ["O", 0.5996, 0.2138, 0.5868], ["O", 0.9533, 0.2984, 0.4518], ["O", 0.8869, 0.5657, 0.8785], ["O", 0.051, 0.1158, 0.1785], ["Ti", 0.1817, 0.0774, 0.7091], ["Nb", 0.1732, 0.3689, 0.8238], ["O", 0.0215, 0.3736, 0.856], ["O", 0.1396, 0.6808, 0.7287], ["Nb", 0.0358, 0.8032, 0.732], ["Nb", 0.4875, 0.5105, 0.2719], ["O", 0.2482, 0.1729, 0.0687], ["Nb", 0.2782, 0.217, 0.4739], ["O", 0.8157, 0.5617, 0.4644], ["O", 0.2645, 0.6806, 0.1255], ["Nb", 0.5978, 0.807, 0.5628], ["O", 0.9975, 0.7033, 0.3447], ["O", 0.0559, 0.5181, 0.481], ["Ti", 0.1751, 0.1927, 0.2063], ["O", 0.9838, 0.5136, 0.6784], ["O", 0.8765, 0.2957, 0.6737], ["O", 0.4857, 0.3595, 0.311], ["O", 0.8755, 0.5873, 0.084], ["O", 0.12, 0.9282, 0.7054], ["Ti", 0.5721, 0.0682, 0.9059], ["Nb", 0.6884, 0.5586, 0.5734], ["O", 0.439, 0.0617, 0.9854], ["O", 0.7089, 0.8077, 0.1364], ["Nb", 0.3689, 0.799, 0.1755], ["O", 0.5634, 0.6528, 0.612], ["Nb", 0.6339, 0.0717, 0.6565], ["Nb", 0.9154, 0.1849, 0.5591], ["O", 0.5153, 0.0949, 0.7649], ["Nb", 0.8901, 0.431, 0.764], ["Nb", 0.7771, 0.9079, 0.8299], ["Nb", 0.9979, 0.6502, 0.9918], ["O", 0.1026, 0.0077, 0.9826], ["O", 0.2669, 0.0288, 0.8326], ["O", 0.9085, 0.956, 0.1795], ["O", 0.2843, 0.9188, 0.097], ["Nb", 0.7751, 0.2621, 0.0239], ["O", 0.7034, 0.3009, 0.3763], ["O", 0.3705, 0.615, 0.916], ["Ti", 0.123, 0.6822, 0.248], ["O", 0.4478, 0.6895, 0.2747], ["O", 0.6204, 0.838, 0.4089], ["O", 0.4756, 0.7859, 0.0647], ["O", 0.7454, 0.7296, 0.5575], ["Nb", 0.5558, 0.2888, 0.4523], ["O", 0.2039, 0.4584, 0.697], ["O", 0.6037, 0.4416, 0.5122], ["O", 0.7192, 0.0659, 0.8023], ["O", 0.7834, 0.0945, 0.5872], ["O", 0.8489, 0.8514, 0.4062], ["O", 0.6459, 0.6092, 0.0002], ["O", 0.2681, 0.1019, 0.5866], ["O", 0.0101, 0.7742, 0.8879], ["O", 0.9074, 0.4384, 0.2858], ["O", 0.4073, 0.5417, 0.4121], ["O", 0.7266, 0.411, 0.0949], ["O", 0.2695, 0.3989, 0.9454], ["O", 0.2634, 0.1507, 0.3311]]}, "structure_after_r2scan": {"lattice_angstrom": [[12.006, -0.262, -0.285], [-0.262, 11.891, -0.027], [-0.285, -0.027, 11.672]], "sites_fractional": [["O", 0.6758, 0.0231, 0.2739], ["Nb", 0.643, 0.773, 0.0222], ["Nb", 0.2884, 0.0353, 0.9984], ["O", 0.1345, 0.3229, 0.2536], ["Nb", 0.8252, 0.9762, 0.2985], ["O", 0.9729, 0.7367, 0.5731], ["O", 0.4368, 0.7882, 0.5129], ["Nb", 0.764, 0.3977, 0.2644], ["O", 0.0529, 0.7329, 0.116], ["O", 0.9137, 0.1968, 0.0097], ["Nb", 0.2873, 0.5452, 0.0275], ["O", 0.6561, 0.8928, 0.6897], ["O", 0.88, 0.8677, 0.7204], ["O", 0.8838, 0.9757, 0.9355], ["O", 0.5515, 0.9871, 0.534], ["Nb", 0.5497, 0.9895, 0.3606], ["O", 0.5243, 0.1454, 0.3829], ["O", 0.6255, 0.919, 0.9318], ["Nb", 0.0564, 0.4069, 0.3678], ["O", 0.2514, 0.628, 0.545], ["O", 0.4314, 0.926, 0.2734], ["Nb", 0.8875, 0.7036, 0.4437], ["O", 0.4066, 0.5011, 0.139], ["O", 0.4135, 0.3004, 0.5168], ["O", 0.0307, 0.1277, 0.6238], ["O", 0.7465, 0.4988, 0.6953], ["O", 0.1779, 0.3332, 0.4806], ["O", 0.6477, 0.5124, 0.2687], ["O", 0.7636, 0.7738, 0.9064], ["O", 0.121, 0.564, 0.9716], ["Nb", 0.98, 0.0582, 0.0456], ["O", 0.1686, 0.2162, 0.8008], ["Ti", 0.7746, 0.532, 0.9839], ["O", 0.6522, 0.1796, 0.9875], ["O", 0.1271, 0.535, 0.267], ["O", 0.7872, 0.2531, 0.1896], ["O", 0.787, 0.3779, 0.9016], ["Ti", 0.1349, 0.5592, 0.6269], ["O", 0.2458, 0.7544, 0.3324], ["Nb", 0.3468, 0.6795, 0.4364], ["O", 0.8933, 0.0764, 0.3985], ["O", 0.6112, 0.2216, 0.5938], ["O", 0.9637, 0.2909, 0.4415], ["O", 0.8861, 0.5683, 0.8736], ["O", 0.0687, 0.1055, 0.1866], ["Ti", 0.1754, 0.0774, 0.7231], ["Nb", 0.1553, 0.3629, 0.8424], ["O", 0.0053, 0.3699, 0.8621], ["O", 0.1274, 0.6826, 0.7173], ["Nb", 0.0276, 0.803, 0.7239], ["Nb", 0.4885, 0.5022, 0.2782], ["O", 0.2715, 0.1639, 0.0907], ["Nb", 0.2783, 0.2257, 0.4914], ["O", 0.8075, 0.5603, 0.4534], ["O", 0.2655, 0.6785, 0.128], ["Nb", 0.6002, 0.8085, 0.5567], ["O", 0.9993, 0.6954, 0.3409], ["O", 0.0646, 0.515, 0.4824], ["Ti", 0.1894, 0.1901, 0.2175], ["O", 0.9833, 0.5074, 0.6781], ["O", 0.8714, 0.2955, 0.6608], ["O", 0.4852, 0.3523, 0.3069], ["O", 0.8788, 0.5946, 0.0813], ["O", 0.1107, 0.9298, 0.6976], ["Ti", 0.5725, 0.0614, 0.9064], ["Nb", 0.6874, 0.5642, 0.5659], ["O", 0.4452, 0.0545, 0.9867], ["O", 0.7155, 0.8107, 0.1482], ["Nb", 0.3802, 0.7913, 0.1751], ["O", 0.5688, 0.655, 0.6107], ["Nb", 0.6387, 0.0738, 0.6556], ["Nb", 0.912, 0.1816, 0.548], ["O", 0.5188, 0.0871, 0.7626], ["Nb", 0.884, 0.426, 0.7563], ["Nb", 0.7794, 0.9084, 0.8283], ["Nb", 0.9999, 0.6516, 0.9844], ["O", 0.1088, 0.0356, 0.9756], ["O", 0.2696, 0.0245, 0.8341], ["O", 0.8973, 0.9756, 0.1633], ["O", 0.2863, 0.9078, 0.0861], ["Nb", 0.7756, 0.269, 0.0262], ["O", 0.7086, 0.3114, 0.3854], ["O", 0.3577, 0.6008, 0.9173], ["Ti", 0.1215, 0.6801, 0.2496], ["O", 0.4498, 0.6932, 0.2816], ["O", 0.6204, 0.8491, 0.4024], ["O", 0.484, 0.783, 0.067], ["O", 0.7411, 0.731, 0.5402], ["Nb", 0.5631, 0.2887, 0.4557], ["O", 0.1999, 0.4512, 0.7189], ["O", 0.5948, 0.4532, 0.4964], ["O", 0.7226, 0.0656, 0.8032], ["O", 0.779, 0.0899, 0.5833], ["O", 0.8423, 0.8409, 0.3736], ["O", 0.6502, 0.6134, 0.9971], ["O", 0.2624, 0.1165, 0.6075], ["O", 0.0157, 0.7762, 0.8833], ["O", 0.9122, 0.442, 0.2866], ["O", 0.3995, 0.5344, 0.4071], ["O", 0.7324, 0.4172, 0.0934], ["O", 0.2462, 0.3888, 0.9736], ["O", 0.2653, 0.1486, 0.3524]]}, "run_times": ["r²SCAN and HSE06 on the channel's crystal in our DFT code (8 atoms): 8 s on 16 vCPUs (Intel Xeon).", "melt and quench of the insulator on the channel with PET-MAD, 10 runs (265 atoms): 672 to 1,537 s each on 16 vCPUs (AMD EPYC, Intel Xeon).", "r²SCAN relaxation of the stack in our DFT code, 10 runs (361 atoms): 306 to 765 s each on 16 vCPUs (Intel Xeon).", "melt, quench and vibrations of the glass with PET-MAD, on its energy's gradient, 6 runs (102 atoms): 1,622 to 1,742 s each on 4 vCPUs (Intel Xeon).", "r²SCAN relaxation of the glass in our DFT code, 6 runs (102 atoms): 214 to 2,895 s each on 16 vCPUs (AMD EPYC, Intel Xeon).", "levels of the glass in our DFT code, once with HSE06 and twice with dielectric-dependent PBE0, 6 runs (102 atoms): 273 to 605 s each on 16 vCPUs (AMD EPYC, Intel Xeon)."]}